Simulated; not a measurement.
{"formula": "FeAu3", "space_group": "P4/mmm", "property": "magnetocrystalline anisotropy and orbital moments", "method": {"name": "r²SCAN with spin–orbit coupling, by second variation with a local stand-in for r²SCAN's exchange–correlation kernel in the spins' response", "program": "dft", "known_error": "On 20 ferromagnetic metals in our tests, given their measured structures and orders, it had the measured easy direction for 15 and the anisotropy constant within a factor of two for 10, but another order can reverse its sign."}, "notes": ["Orbital moments are means over a site's atoms, within atomic spheres, in second variation, and positive where parallel to the atom's spin.", "With so heavy an element, second variation can be a third off a self-consistent result.", "The finest k-mesh has 9,828 points, with 82 empty bands and a smearing of 0.1 eV.", "The anisotropy is for 0 K, and includes the dipolar energy. We haven't tested the orbital moments against measurements.", "An element's sites are numbered as they come in the structure.", "The remaining notes are on the crystal's structure and ground state.", "r²SCAN puts the magnetic metals Cr, Fe and Co too low in energy beside many of their compounds, so one that has been made can seem unstable, most of all where that element is among its competing phases.", "r²SCAN can give a metal moments that are too large, or that the real one lacks, and can choose the wrong order."], "caution": "The crystal's structure or ground state is in some doubt; see the notes after the results.", "structure": {"cell": {"a": 2.853, "c": 8.046}, "sites": [["Fe", "1a", 0, 0, 0], ["Au", "1b", 0, 0, 0.5], ["Au", "2h", 0.5, 0.5, 0.2284]], "relaxed_in": "r²SCAN", "starting_structure": "a calculated one from the Alexandria database"}, "values": {"anisotropy_constant_MJ_per_m3": 0.94, "anisotropy_energy_meV_per_magnetic_atom": 0.38, "easy_axis": "c", "hard_axis": "b", "direction_is_clear_of_the_k_point_error": true, "orbital_moments_μB": {"spins along c": {"Fe": 0.032, "Au2": 0.017}, "spins along a": {"Fe": 0.006, "Au2": 0.027}}}, "ground_state": {"method": "r²SCAN", "program": "dft", "energy_above_hull_meV_per_atom": 38, "magnetic_order": "antiferromagnetic"}, "notes_on_the_results": {"notes": ["In the calculated order, spins are parallel out to 6.38 Å, and opposed in all of the Fe–Fe pairs at 8.05 Å and in none at 8.07 Å. The real crystal's pattern can be another.", "Spin–orbit coupling is added to the collinear state by second variation. In r²SCAN the spin moments within atomic spheres are Fe ±3.28, Au2 ±0.03 μB.", "The easiest direction is c. Spins along a cost 0.382 meV per magnetic atom more, and along b, the hardest, 0.404. The barrier between the first two is K = 0.94 MJ/m³, to within about 0.39 from the k-points and their smearing.", "In meV per magnetic atom, the energy along a less that along c is made of +0.59 from spin–orbit coupling in second variation and −0.20 from the dipolar fields of every atom's moment (without a sample's shape). Half the change in each element's spin–orbit energy is Fe +0.45, Au −0.04. That splits what two elements cause together equally between them, and would add up to the first part if second order were exact.", "The remaining notes are on the crystal's structure and ground state.", "The crystal's relaxation moved far from the starting structure.", "The crystal's relaxation began in space group Pmmm with 4 atoms in the primitive cell, and ended within 0.03 Å of the higher symmetry of space group P4/mmm."]}, "run_times": {"this_property": ["r²SCAN single point with force-theorem magnetic anisotropy, 3 runs (8 atoms, 364 k-points, spin-polarised): from 22 s to 9.6 min (9,828-point k-mesh for the non-self-consistent bands) on 16 vCPUs, summing to 13 min.", "pymatgen, Ewald sums of magnetic dipoles: 1 s on 4 vCPUs (AMD EPYC).", "Together these used 3.5 vCPU-hours."]}}